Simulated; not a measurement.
{"formula": "Mg2HgS3", "space_group": "Fdd2", "property": "band gap", "method": {"name": "HSE06, without phonons or spin–orbit coupling, but for the values that name the coupling", "program": "dft", "known_error": "In our tests on 150 semiconductors to which it gave 1 to 4 eV, HSE06 missed the measured gap by 0.3 eV on average, and was up to about 1 eV too narrow in ionic ones."}, "notes": ["The change that spin–orbit coupling makes to the gap is from HSE06 made self-consistent with it."], "structure": {"cell": {"a": 8.116, "b": 24.353, "c": 11.504}, "sites": [["Mg", "8a", 0, 0, 0], ["Mg", "8a", 0, 0, 0.4986], ["Mg", "16b", 0.0015, 0.1657, 0.4978], ["Hg", "16b", 0.0004, 0.3312, 0.4989], ["S", "16b", 0, 0.2455, 0.3684], ["S", "16b", 0.0102, 0.0811, 0.875], ["S", "16b", 0.0092, 0.4173, 0.8775]], "relaxed_in": "r²SCAN", "starting_structure": "a calculated one from the Alexandria database"}, "values": {"band_gap_eV": 2.75, "gap_type": "direct", "valence_top_at": "Γ", "conduction_bottom_at": "Γ", "least_direct_gap_eV": 2.75, "band_gap_with_spin_orbit_eV": 2.74, "least_direct_gap_with_spin_orbit_eV": 2.74}, "ground_state": {"method": "r²SCAN", "program": "dft", "energy_above_hull_meV_per_atom": 34, "band_gap_eV": 2.2, "band_gap_with_spin_orbit_eV": 2.19, "magnetic_order": "none"}, "run_times": {"this_property": ["HSE06 single point (24 atoms, 25 k-points): 24 s on 32 vCPUs (AMD EPYC).", "HSE06 single point (24 atoms, 9 k-points): 15 s on 16 vCPUs (AMD EPYC).", "HSE06+SOC single point (24 atoms, 9 k-points): 94 s on 32 vCPUs (Intel Xeon).", "Together these used 67 vCPU-minutes."]}}